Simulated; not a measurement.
{"series": "Ions by the loss of H from RhHClₙ, in the gas", "what_changes": "the number of Cl ligands, n", "about": "These values are gathered from the members' own records, and the series may have further members that aren't given here. A pair of members is compared in the methods that have both. The methods disagree on it if two put it in opposite orders, each by more than any stated margin, and it's otherwise too close to tell if one is within that margin. Signs are counted likewise. A percentage is null where the mean size is within the margin. Agreement between methods doesn't show that they're right.", "quantities": [{"quantity": "the threshold at 0 K of dissociative attachment, with the electron on what is lost, in eV", "methods_and_checks": ["A threshold is the least energy that an electron has to bring for the parts at rest, with no barrier or resonance calculated, and a negative one means that the step gives out energy. Single points in PySCF, in a triple-zeta basis with diffuse functions (quadruple zeta for CCSD(T)), on ωB97X-D3(BJ) structures, with a shared spin–orbit shift and, unless the value is vertical, zero-point energy. A member may never have been made. Each ion has the lowest form that any start reached. Other isomers weren't searched for, and may lie lower. Thresholds of attachment aren't checked against measurements."], "members": [{"member": "e⁻ + RhH → Rh + H⁻", "note": "The doublet of Rh lies too close to its quartet to be sure of its spin. One determinant may give only part of the spin–orbit lowering of the free Rh, so thresholds that produce it may be too high.", "ωB97M-V": 2.22, "PBE0-D3(BJ)": 2.22, "r²SCAN-D4": 2.27, "B2GP-PLYP-D3(BJ)": 2.25, "CCSD(T)": 2.16}, {"member": "e⁻ + RhHCl → RhCl + H⁻", "ωB97M-V": 1.7, "PBE0-D3(BJ)": 1.87, "r²SCAN-D4": 1.99, "B2GP-PLYP-D3(BJ)": 1.94, "CCSD(T)": 1.88}, {"member": "e⁻ + RhHCl2 → RhCl2 + H⁻", "note": "The methods disagree on the spin of RhHCl2: the singlet is lower in B2GP-PLYP-D3(BJ), by up to 0.03 eV. The relaxed RhHCl2 is taken as the triplet in every method.", "ωB97M-V": 1.48, "PBE0-D3(BJ)": 1.68, "r²SCAN-D4": 1.89, "B2GP-PLYP-D3(BJ)": 1.81, "CCSD(T)": 1.66}], "agreement": {"margin": 0.05, "all methods": {"on_each_member's_sign": {"agree": 3, "disagree": 0}, "on_each_pair's_order": {"agree": 3, "disagree": 0}}, "PBE0-D3(BJ) against ωB97M-V": {"on_each_member's_sign": {"agree": 3, "disagree": 0}, "on_each_pair's_order": {"agree": 3, "disagree": 0}, "mean_difference": 0.123, "mean_absolute_difference_as_percent_of_the_mean_size": 6.9, "mean_absolute_difference_in_changes_between_members_as_percent_of_their_mean_size": 27.0}, "r²SCAN-D4 against ωB97M-V": {"on_each_member's_sign": {"agree": 3, "disagree": 0}, "on_each_pair's_order": {"agree": 3, "disagree": 0}, "mean_difference": 0.25, "mean_absolute_difference_as_percent_of_the_mean_size": 13.9, "mean_absolute_difference_in_changes_between_members_as_percent_of_their_mean_size": 48.6}, "B2GP-PLYP-D3(BJ) against ωB97M-V": {"on_each_member's_sign": {"agree": 3, "disagree": 0}, "on_each_pair's_order": {"agree": 3, "disagree": 0}, "mean_difference": 0.2, "mean_absolute_difference_as_percent_of_the_mean_size": 11.1, "mean_absolute_difference_in_changes_between_members_as_percent_of_their_mean_size": 40.5}, "CCSD(T) against ωB97M-V": {"on_each_member's_sign": {"agree": 3, "disagree": 0}, "on_each_pair's_order": {"agree": 3, "disagree": 0}, "mean_difference": 0.1, "mean_absolute_difference_as_percent_of_the_mean_size": 7.8, "mean_absolute_difference_in_changes_between_members_as_percent_of_their_mean_size": 32.4}}}, {"quantity": "the threshold at 0 K of dissociative ionisation, in eV", "methods_and_checks": ["A threshold is the least energy that an electron has to bring for the parts at rest, with no barrier or resonance calculated, and a negative one means that the step gives out energy. Single points in PySCF, in a triple-zeta basis with diffuse functions (quadruple zeta for CCSD(T)), on ωB97X-D3(BJ) structures, with a shared spin–orbit shift and, unless the value is vertical, zero-point energy. A member may never have been made. Each ion has the lowest form that any start reached. Other isomers weren't searched for, and may lie lower. The check that follows covers only the members that are marked as within it. On 16 measured thresholds of dissociative ionisation (of halomethanes, three hydrides and three carbonyls), ωB97M-V is off by a mean of 0.25 eV (2.1%), which passes the limit of 3% that was set beforehand, as do its trends."], "members": [{"member": "e⁻ + RhH → Rh⁺ + H + 2 e⁻", "note": "One determinant may give only part of the spin–orbit lowering of the free Rh⁺, so thresholds that produce it may be too high.", "ωB97M-V": 10.09, "PBE0-D3(BJ)": 10.33, "r²SCAN-D4": 10.65, "B2GP-PLYP-D3(BJ)": 10.16, "CCSD(T)": 10.32}, {"member": "e⁻ + RhHCl → RhCl⁺ + H + 2 e⁻", "ωB97M-V": 11.48, "PBE0-D3(BJ)": 11.36, "r²SCAN-D4": 11.45, "B2GP-PLYP-D3(BJ)": 11.5, "CCSD(T)": 11.55}, {"member": "e⁻ + RhHCl2 → RhCl2⁺ + H + 2 e⁻", "note": "The methods disagree on the spin of RhHCl2: the singlet is lower in B2GP-PLYP-D3(BJ), by up to 0.03 eV. The relaxed RhHCl2 is taken as the triplet in every method. The methods disagree on the spin of RhCl2⁺: the triplet is lower in ωB97M-V, by up to 0.05 eV. The relaxed RhCl2⁺ is taken as the quintet in every method.", "ωB97M-V": 12.58, "PBE0-D3(BJ)": 12.26, "r²SCAN-D4": 12.24, "B2GP-PLYP-D3(BJ)": 12.23, "CCSD(T)": 12.51}], "agreement": {"margin": 0.05, "all methods": {"on_each_member's_sign": {"agree": 3, "disagree": 0}, "on_each_pair's_order": {"agree": 3, "disagree": 0}}, "PBE0-D3(BJ) against ωB97M-V": {"on_each_member's_sign": {"agree": 3, "disagree": 0}, "on_each_pair's_order": {"agree": 3, "disagree": 0}, "mean_difference": -0.0667, "mean_absolute_difference_as_percent_of_the_mean_size": 2.0, "mean_absolute_difference_in_changes_between_members_as_percent_of_their_mean_size": 22.5}, "r²SCAN-D4 against ωB97M-V": {"on_each_member's_sign": {"agree": 3, "disagree": 0}, "on_each_pair's_order": {"agree": 3, "disagree": 0}, "mean_difference": 0.0633, "mean_absolute_difference_as_percent_of_the_mean_size": 2.7, "mean_absolute_difference_in_changes_between_members_as_percent_of_their_mean_size": 36.1}, "B2GP-PLYP-D3(BJ) against ωB97M-V": {"on_each_member's_sign": {"agree": 3, "disagree": 0}, "on_each_pair's_order": {"agree": 3, "disagree": 0}, "mean_difference": -0.0867, "mean_absolute_difference_as_percent_of_the_mean_size": 1.3, "mean_absolute_difference_in_changes_between_members_as_percent_of_their_mean_size": 16.9}, "CCSD(T) against ωB97M-V": {"on_each_member's_sign": {"agree": 3, "disagree": 0}, "on_each_pair's_order": {"agree": 3, "disagree": 0}, "mean_difference": 0.0767, "mean_absolute_difference_as_percent_of_the_mean_size": 1.1, "mean_absolute_difference_in_changes_between_members_as_percent_of_their_mean_size": 12.0}}}, {"quantity": "the threshold at 0 K of dissociative attachment, with the electron on what remains, in eV", "methods_and_checks": ["A threshold is the least energy that an electron has to bring for the parts at rest, with no barrier or resonance calculated, and a negative one means that the step gives out energy. Single points in PySCF, in a triple-zeta basis with diffuse functions (quadruple zeta for CCSD(T)), on ωB97X-D3(BJ) structures, with a shared spin–orbit shift and, unless the value is vertical, zero-point energy. A member may never have been made. Each ion has the lowest form that any start reached. Other isomers weren't searched for, and may lie lower. Thresholds of attachment aren't checked against measurements."], "members": [{"member": "e⁻ + RhH → Rh⁻ + H", "note": "One determinant may give only part of the spin–orbit lowering of the free Rh⁻, so thresholds that produce it may be too high.", "ωB97M-V": 1.98, "PBE0-D3(BJ)": 1.89, "r²SCAN-D4": 1.94, "B2GP-PLYP-D3(BJ)": 1.79, "CCSD(T)": 1.75}, {"member": "e⁻ + RhHCl → RhCl⁻ + H", "note": "In ωB97M-V, RhCl⁻ is a mixture of spins (⟨S²⟩ is 1.00, against 0.75 for a pure doublet), and no energy is corrected for that.", "ωB97M-V": 0.95, "PBE0-D3(BJ)": 0.95, "r²SCAN-D4": 1.03, "B2GP-PLYP-D3(BJ)": 1.04, "CCSD(T)": 1.02}, {"member": "e⁻ + RhHCl2 → RhCl2⁻ + H", "note": "The methods disagree on the spin of RhHCl2: the singlet is lower in B2GP-PLYP-D3(BJ), by up to 0.03 eV. The relaxed RhHCl2 is taken as the triplet in every method.", "ωB97M-V": -1.14, "PBE0-D3(BJ)": -0.91, "r²SCAN-D4": -0.62, "B2GP-PLYP-D3(BJ)": -1.14, "CCSD(T)": -1.0}], "agreement": {"margin": 0.05, "all methods": {"on_each_member's_sign": {"agree": 3, "disagree": 0}, "on_each_pair's_order": {"agree": 3, "disagree": 0}}, "PBE0-D3(BJ) against ωB97M-V": {"on_each_member's_sign": {"agree": 3, "disagree": 0}, "on_each_pair's_order": {"agree": 3, "disagree": 0}, "mean_difference": 0.0467, "mean_absolute_difference_as_percent_of_the_mean_size": 7.9, "mean_absolute_difference_in_changes_between_members_as_percent_of_their_mean_size": 10.3}, "r²SCAN-D4 against ωB97M-V": {"on_each_member's_sign": {"agree": 3, "disagree": 0}, "on_each_pair's_order": {"agree": 3, "disagree": 0}, "mean_difference": 0.187, "mean_absolute_difference_as_percent_of_the_mean_size": 15.7, "mean_absolute_difference_in_changes_between_members_as_percent_of_their_mean_size": 17.9}, "B2GP-PLYP-D3(BJ) against ωB97M-V": {"on_each_member's_sign": {"agree": 3, "disagree": 0}, "on_each_pair's_order": {"agree": 3, "disagree": 0}, "mean_difference": -0.0333, "mean_absolute_difference_as_percent_of_the_mean_size": 6.9, "mean_absolute_difference_in_changes_between_members_as_percent_of_their_mean_size": 9.0}, "CCSD(T) against ωB97M-V": {"on_each_member's_sign": {"agree": 3, "disagree": 0}, "on_each_pair's_order": {"agree": 3, "disagree": 0}, "mean_difference": -0.00667, "mean_absolute_difference_as_percent_of_the_mean_size": 10.8, "mean_absolute_difference_in_changes_between_members_as_percent_of_their_mean_size": 11.9}}}]}